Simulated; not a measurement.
{"formula": "Tl2Sn(PO4)2", "space_group": "P-3", "property": "spin–orbit splittings at the band edges", "method": {"name": "r²SCAN with spin–orbit coupling", "program": "dft", "known_error": "In our tests on 11 semiconductors with no atom heavier than tellurium, r²SCAN's split-off energies were typically 5% under the measured ones (in Carrier and Wei, arXiv:cond-mat/0403409), while its gaps are usually too narrow, and its spin splittings have had only one test against measurement (Sakano et al., arXiv:1205.3005)."}, "notes": ["The bands, and so the gap, were made self-consistent with spin–orbit coupling, with no atom moved.", "The crystal has an inversion, which with time reversal keeps every level twofold, so no band's spins are split.", "Coordinates of k are in the reciprocal axes of the conventional cell.", "The remaining notes are on the crystal's structure and ground state.", "The gap in r²SCAN is typically 20 to 30% too narrow, by our tests.", "With spin–orbit coupling a gap in r²SCAN is usually too narrow, so it needn't be nearer the real one than the gap without."], "values": {"r²SCAN_gap_without_the_coupling_eV": 4.18, "r²SCAN_gap_with_the_coupling_eV": 4.02, "valence_top_at": "near k = (0.29, 0.33, 0.04)", "conduction_bottom_at": "L", "valence_spin_splitting_meV": 0, "valence_spin_splitting_coefficient_α_eV_Å": 0, "conduction_spin_splitting_meV": 0, "conduction_spin_splitting_coefficient_α_eV_Å": 0}, "structure": {"cell": {"a": 4.97, "c": 9.744}, "sites": [["Tl", "2d", "1/3", "2/3", 0.3586], ["Sn", "1a", 0, 0, 0], ["P", "2d", "1/3", "2/3", 0.8241], ["O", "2d", "1/3", "2/3", 0.6681], ["O", "6g", 0.0579, 0.3567, 0.876]], "relaxed_in": "r²SCAN", "starting_structure": "a guess, made by putting other elements into another crystal's structure, and relaxing or resizing it with learned potentials"}, "ground_state": {"method": "r²SCAN", "program": "dft", "energy_above_hull_meV_per_atom": 0, "magnetic_order": "none"}, "notes_on_the_results": {"notes": ["Without the coupling, neither edge is a threefold level that lies clear of the other bands, so no split-off energy is given."]}, "run_times": {"this_property": ["r²SCAN+SOC single point with band energies (13 atoms, 48 k-points, with a search for the band edges over many further k-points): 18 s on 16 vCPUs (Intel Xeon)."]}}